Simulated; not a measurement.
{"formula": "BaGa4O7", "space_group": "Pmn2_1", "property": "point defect", "of": {"defect": "Cl on O's site", "site": ["O", "4b", 0.1265, 0.7232, 0.8597]}, "method": {"name": "r²SCAN supercell at one k-point, searched from several starting structures in PBEsol, relaxed in VASP, given its energies by single points in our DFT code, corrected for its size, and set against HSE06's band edges", "program": "VASP 6.6.1 for the supercells' structures, with our DFT code for their energies, our DFT code for the band edges and the permittivity, and pydefect 0.10.1 for the correction", "known_error": "Twenty donors' levels were 0.15 eV from measured ones on average, but the seven deeper than 0.1 eV were 0.4 off and the worst 1.4; formation energies were 0.5 eV off for Schottky and Frenkel pairs, nearly all in halides, and a like calculation of neutral oxygen vacancies was 0.8 eV off. All those tests but the oxygen vacancies' had VASP's energies for the supercells, and not our DFT code's. The cells weren't relaxed again in our DFT code, which would usually change the energies only slightly."}, "notes": ["The remaining notes are on the crystal's structure and ground state.", "The gap in r²SCAN is typically 20 to 30% too narrow, by our tests."], "caution": "Some of these results are doubtful; see the notes after them.", "values": {"host_band_gap_eV": 4.58, "stable_charges": [1, -1], "further_charges_may_be_stable": true, "transition_levels": [{"charges": "+1/-1", "above_valence_band_eV": 4.55, "below_conduction_band_eV": 0.03}], "formation_energy_with_fermi_level_at_valence_band_top_eV": {"+1": -2.32, "-1": 6.78}, "formation_energy_with_fermi_level_in_mid_gap_eV": -0.03, "growth_for_these_energies": {"favours_the_defect": "most", "chemical_potentials_from_elements_at_0_K_eV": {"Cl": -2.71, "O": -3.38}, "in_equilibrium_with": ["the phases into which the crystal would decompose, in its place", "solid Ba₂Ga₆O₁₁ from the Materials Project", "solid BaGa₁₂O₁₉ from the Materials Project", "solid BaCl₂ from the Materials Project", "solid GaO from our own calculations"]}}, "structure": {"cell": {"a": 13.109, "b": 5.237, "c": 4.985}, "sites": [["Ba", "2a", 0, 0.1772, 0], ["Ga", "4b", 0.1172, 0.6782, 0.4955], ["Ga", "4b", 0.249, 0.1871, 0.4841], ["O", "2a", 0, 0.8244, 0.3799], ["O", "4b", 0.1265, 0.7232, 0.8597], ["O", "4b", 0.1282, 0.3399, 0.4109], ["O", "4b", 0.2319, 0.8505, 0.3551]], "relaxed_in": "r²SCAN", "starting_structure": "a calculated one from the Alexandria database"}, "ground_state": {"method": "r²SCAN", "program": "our DFT code", "energy_above_hull_meV_per_atom": 37, "magnetic_order": "none"}, "notes_on_the_results": {"notes": ["Charges from +1 to −1 were calculated, in a supercell of 96 atoms whose images lie 10.5 Å apart. There, at one mean-value k-point, away from Γ, VASP relaxed 13 defect structures with PBEsol, and then, with r²SCAN, the best at each charge that the defect held. A relaxation stops, often at its first step in the second functional, once it is predicted to gain under 4 meV more in the first or 8 meV in the second, and that gain is counted. One that runs out of steps may have up to 50 meV left. The size correction (after Kumagai and Oba) uses a static permittivity of 10.8 to 15.2 by axis. Of three sites it is on the one that is lowest at a charge of +1, by 0.68 and 1.56 eV in PBEsol. Its other charges were started only there, and on another site its levels may differ. Of the four sites that O has, only three were calculated.", "Aligned by the mean electrostatic potential, HSE06's valence-band top lies 0.78 eV below r²SCAN's, and its conduction-band bottom 0.35 eV above r²SCAN's, whose gap is 3.45 eV with the supercell's settings. Unless it is said below, a deep level stays put while those edges move, so its depth changes by that edge's shift.", "The formation energies and levels are from single points in our DFT code with r²SCAN, at the same k-point, on the structures that VASP relaxed: the perfect cell's and the defect's at charges of +1 and −1, and also as the trapped electron distorts it. The elements' energies are our DFT code's too, as the chemical potentials are. The structures, the spins and the orbitals that decide which states count are VASP's. So are r²SCAN's own gap and band edges above.", "The level (+1/−1) takes more than one electron at once, but there the charge 0 lies 0.00 eV higher by a hydrogen-like estimate, so near that a negative U isn't shown.", "At a charge of +1, it has 1 Ga at 2.22 Å, where O had 2 Ga at 1.81 to 1.83 Å (of which 1 Ga is now 2.81 Å away), and lies 0.3 Å off the site, and one Ga atom has moved 1.0 Å away from the defect's site. At a charge of −1, it has 4 Ga at 2.59 to 3.21 Å, 4 O at 2.68 to 3.03 Å and 2 Ba at 2.85 to 3.24 Å, where O had 2 Ga at 1.81 to 1.83 Å, 1 O at 2.91 Å and 1 Ba at 2.98 Å, and lies 1.4 Å off the site.", "These energies put the crystal 31 meV per atom above its competing phases of other formulas, so it is taken as level with them, which narrows the chemical potentials' range or fixes them.", "At a charge of −1 the extra electrons spread widely from each of the search's usual starting structures that settled in PBEsol, whose conduction band lies too low. So four distorted starting structures were relaxed again at a k-point where that band lies 0.77 eV higher. The lowest structure that kept those electrons localised was relaxed in r²SCAN at the usual k-point, and kept them there too.", "Cl₂ and O₂ are taken as no richer than at 1000 K and 1 bar, and all else is at 0 K. With the Fermi level less than 2.32 eV above the valence-band top its energy is below zero, so it would form until it had pushed the Fermi level back. The supercell's shape and volume were held, and the strain around this Cl reaches its images, so the formation energies may be too high or too low.", "The level (+1/−1) lies inside r²SCAN's own conduction band, and would leave the gap if it moved with that edge to HSE06's. The level (+1/−1) lies so near the conduction-band bottom that the charge −1 may not be stable. Only the nearest neighbours are listed, so longer bonds may be left out. HSE06 often makes so wide a gap too narrow, by a few tenths of an eV or, in the widest, by over 2 eV, so levels may lie further from one edge or both than is given, and one just inside the true gap may be missed. The edges' error also passes into the formation energies of charged states, and of those with a shallow or localised carrier.", "The remaining notes are on the crystal's structure and ground state.", "The crystal lies 37 meV per atom above another structure of this formula, one built by analogy with a form of BaFe₄O₇, in space group P6_3/m."]}, "run_times": {"this_property": ["Our DFT code, r²SCAN single point (24 atoms, 32 k-points): 17 s on 4 vCPUs (AMD EPYC).", "Our DFT code, HSE06 single point (24 atoms, 18 k-points): 84 s on 16 vCPUs (AMD EPYC).", "Our DFT code, r²SCAN single point with band energies (24 atoms, 64 k-points, bands at 4 k-points): 24 s on 4 vCPUs (AMD EPYC).", "Our DFT code, r²SCAN DFPT Γ-point phonons, permittivity and Born charges with their ground state (24 atoms, 32 k-points, further k-points of its own for the field's response): 2.0 min on 16 vCPUs (AMD EPYC).", "pydefect, finite-size charge corrections, 17 runs: 2 to 5 s each on 4 vCPUs (AMD EPYC), summing to 41 s.", "Our DFT code, r²SCAN single point, 4 runs (96 atoms, 1 k-point): from 39 s (charged cell) to 2.1 min on 4 vCPUs (Intel Xeon), summing to 4.4 min.", "Our DFT code, r²SCAN single point with band energies (24 atoms, 64 k-points, bands at 14 k-points): 71 s on 4 vCPUs (Intel Xeon).", "Its runs, timed or not, include those on the perfect crystal, and any on an element, but not those behind its hull of competing phases."]}}